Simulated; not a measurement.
{"material": "amorphous SiO₂/largely crystalline HfO₂ with an oxide layer of 75% In and 25% Ti", "family": "dipole layers between amorphous silica and largely crystalline hafnia", "design": {"dopant": "In", "codopant": "Ti", "share": 25}, "added_cations_1e14_per_cm2": {"In": 5.44, "Ti": 1.81}, "method": "Learned potentials made this structure. NEP89 quenched the two films, and PET-MAD relaxed them, and then, with every mass set to 25 u, melted the middle of the stack at 5000 K, held it at 3200 K for 4.5 ps, cooled it to 1400 K in 9 ps and then to 100 K, and relaxed it. r²SCAN at 500 eV (PAW, Γ point, dipole correction) then relaxed it for up to 12 steps, towards 0.12 eV/Å. Atoms tagged 0 stayed where the potentials put them, and those tagged 2 moved as one body. The undoped stacks' and crystalline oxides' values were calculated beforehand in the DFT code, with the same PAW files. A threshold shift is the vacuum step of a blank, which is the same stack with a layer of HfO₂, less this stack's.", "check_against_measurements": "This method missed its check: for six elements, differences between mean shifts were 0.32 V off, where 0.25 was allowed and predicting no change gives 0.44. That supports a large change's direction, and not its size. The other quantities are unchecked. No measured shift was compared for In. Measured with Ti alone, in other stacks: about +0.25 V for 1 nm of its oxide (Maeng et al., Applied Physics Letters 96, 082905, 2010).", "limits": "There is no silicon channel, gate metal or fixed charge, and the layer was put at the interface by hand. The potentials have no explicit long-range electrostatics. PET-MAD's energies favour large dipoles more than r²SCAN's do, so it probably exaggerates differences between layers. The slab's free faces can set its gap. The melt's height is fixed by an assumed volume for each oxide, which the added thickness mostly repeats.", "note": "This is one small glass. Its step scatters from glass to glass by 0.6 to 1.2 V, depending on the layer, so only the mean of many is a prediction. A state's shares are as the DFT code divides it among the atoms, and another division would give other shares.", "zero_of_the_shifts": "The blank only adds HfO₂ to HfO₂, which should shift nothing, yet its vacuum step lies 0.26 ± 0.05 V from that of the stack with no layer, for an unknown cause. So the zero of these shifts is unsure by about that much, and those from the blank were mostly more negative than the measured ones. This layer's mean shift is negative from the blank and positive from the stack with no layer, so the calculation doesn't show which way it moves a threshold.", "threshold_shift_of_all_cells_V": {"mean": -0.043, "standard_error": 0.065, "cells": 127, "mean_from_the_stack_with_no_layer": 0.22}, "r2SCAN": {"vacuum_step_hafnia_less_silica_eV": -1.817, "slab_gap_eV": 3.115, "highest_filled_state_shares": {"O": 0.94, "Si": 0.0, "Hf": 0.04, "Ti": 0.01, "In": 0.0}, "lowest_empty_state_shares": {"O": 0.51, "Si": 0.03, "Hf": 0.04, "Ti": 0.08, "In": 0.35}, "threshold_shift_V": 0.195, "largest_force_left_eV_per_angstrom": 0.189, "dopants": {"In": {"effective_coordination_number": 4.48, "oxygen_bond_angstrom": 2.118, "share_of_its_oxygens_on_Si": 0.47, "share_of_its_oxygens_on_Hf": 0.42}, "Ti": {"effective_coordination_number": 5.19, "oxygen_bond_angstrom": 1.921, "share_of_its_oxygens_on_Si": 0.0, "share_of_its_oxygens_on_Hf": 0.82}}, "Si_O_Si_bridges": 43, "oxygens_on_one_Si": 10, "O_O_bonds": 0}, "structure_from_the_learned_potentials": {"cell_angstrom": [10.5, 10.5, 29.0], "elements": "O Si O Si O O O Si Si Si Si O O O O O O O Si O O O O O O O O Si Si O O O Si Si Si Si O O O O O Si O Si Si O O Si O O O Si Si Si O O Si O O O O O O O O O O Si Si O O Si O O O O Hf O Hf O Hf O O O O O O O Hf O O O O Hf O Hf Hf Hf Hf Hf O O O O O O O O Hf Hf O O O O O O O O Hf Hf O O Hf O Hf O O Hf O Hf O Hf O O Hf O Hf O Hf Hf O Hf O O O O Ti O O In In O O O O O In O Ti In O In In O O", "tags": "111000110111011110001100110111010010110011110001111000000001000001000001122112111111121221121221221122221211112111222112122222222112112122121122111111111111111111111", "positions_angstrom": [[0.492, 5.655, 11.909], [2.951, 2.922, 11.895], [6.516, 2.443, 10.189], [8.991, 2.382, 6.424], [5.299, 9.043, 7.323], [9.316, 6.219, 5.338], [5.743, 2.17, 16.009], [0.15, 2.737, 13.239], [4.609, 7.704, 7.906], [1.899, 5.618, 11.109], [6.074, 2.698, 11.767], [2.111, 7.274, 10.912], [9.418, 9.768, 7.685], [0.122, 3.798, 14.418], [6.886, 5.6, 9.604], [5.247, 8.666, 15.306], [4.338, 5.117, 9.69], [3.86, 3.095, 8.211], [1.38, 1.75, 6.783], [6.755, 5.609, 5.33], [2.88, 4.581, 11.952], [4.886, 7.606, 9.493], [10.026, 8.776, 5.337], [5.055, 3.831, 6.071], [6.478, 4.132, 12.35], [8.657, 0.916, 10.135], [8.08, 2.36, 7.778], [5.48, 6.206, 10.108], [9.593, 4.959, 11.504], [9.779, 3.379, 11.957], [10.437, 7.407, 7.535], [6.895, 1.632, 12.681], [5.292, 5.45, 6.004], [2.692, 6.386, 6.355], [2.592, 0.809, 9.49], [8.342, 5.941, 8.963], [5.747, 6.497, 11.683], [9.439, 5.206, 9.892], [0.071, 2.704, 6.696], [8.96, 0.892, 5.719], [1.848, 4.729, 9.726], [3.815, 9.309, 15.029], [8.397, 5.786, 12.187], [1.211, 8.69, 10.82], [9.948, 10.167, 6.187], [8.339, 5.241, 7.523], [8.464, 3.611, 5.505], [7.515, 1.54, 9.16], [1.974, 9.986, 10.209], [0.463, 9.207, 12.164], [4.503, 2.526, 12.209], [4.161, 2.634, 6.689], [5.199, 0.071, 7.838], [8.218, 5.172, 5.904], [0.951, 0.298, 6.184], [2.693, 2.35, 6.017], [10.4, 7.28, 5.904], [2.547, 5.174, 7.448], [3.906, 0.121, 8.816], [10.42, 8.452, 9.879], [8.208, 7.57, 8.804], [5.4, 6.366, 7.371], [3.919, 6.022, 5.32], [6.625, 0.3, 8.545], [1.715, 1.569, 8.346], [2.75, 2.043, 10.534], [4.995, 1.237, 6.712], [9.597, 8.398, 8.535], [3.162, 4.442, 8.776], [3.12, 7.67, 7.249], [1.366, 6.71, 5.503], [6.82, 5.682, 12.628], [2.826, 4.574, 17.995], [1.938, 9.674, 23.675], [1.939, 6.176, 23.68], [9.449, 7.681, 14.559], [4.268, 4.426, 19.539], [1.936, 2.674, 23.676], [6.59, 9.749, 18.074], [0.326, 6.143, 19.941], [4.058, 0.968, 19.638], [3.064, 6.198, 19.832], [2.941, 2.822, 19.71], [5.59, 6.149, 19.989], [5.048, 0.626, 17.882], [4.343, 4.426, 21.666], [5.645, 7.876, 18.084], [9.592, 4.432, 21.665], [3.089, 7.925, 23.251], [7.496, 10.0, 16.085], [0.197, 9.736, 20.005], [9.596, 7.924, 21.666], [0.157, 8.063, 18.071], [3.085, 0.925, 23.248], [6.864, 0.927, 21.862], [1.605, 6.166, 18.322], [0.503, 9.674, 22.146], [5.754, 6.176, 22.15], [4.124, 7.927, 19.517], [9.456, 7.966, 19.658], [9.589, 0.931, 21.663], [1.618, 4.426, 21.861], [9.629, 9.678, 23.614], [9.627, 2.679, 23.616], [8.294, 6.235, 19.612], [9.631, 6.176, 23.622], [7.565, 9.769, 13.436], [2.667, 7.821, 17.938], [1.601, 9.688, 18.075], [9.446, 4.364, 19.53], [6.868, 4.428, 21.86], [8.052, 7.381, 16.98], [0.186, 2.6, 19.992], [4.242, 0.388, 14.534], [4.339, 0.926, 21.666], [7.19, 6.176, 23.679], [4.38, 9.677, 23.624], [2.945, 9.628, 19.649], [7.049, 2.826, 17.604], [8.334, 0.927, 23.248], [5.492, 9.734, 19.983], [4.38, 6.174, 23.619], [8.339, 7.925, 23.25], [1.623, 7.926, 21.86], [3.085, 4.424, 23.25], [7.187, 2.678, 23.677], [6.87, 7.925, 21.862], [5.75, 2.677, 22.15], [7.189, 9.675, 23.676], [9.334, 0.996, 19.508], [2.54, 1.061, 18.171], [5.751, 9.675, 22.151], [0.324, 4.126, 18.011], [7.678, 0.981, 18.209], [0.5, 2.676, 22.147], [5.413, 2.618, 19.982], [8.337, 4.427, 23.249], [1.614, 0.925, 21.859], [3.825, 1.345, 16.352], [0.502, 6.177, 22.15], [8.15, 9.376, 19.324], [6.813, 6.154, 18.262], [4.345, 7.932, 21.669], [4.377, 2.676, 23.618], [2.383, 2.683, 16.395], [10.466, 0.749, 17.853], [9.763, 7.625, 16.343], [1.721, 2.422, 12.85], [8.546, 2.508, 16.184], [8.633, 0.469, 12.117], [9.771, 4.274, 16.129], [8.208, 4.639, 17.577], [6.734, 6.234, 14.126], [2.786, 8.506, 14.112], [0.316, 6.145, 16.454], [5.696, 4.448, 18.002], [7.208, 8.128, 14.698], [8.189, 2.872, 19.492], [1.833, 2.921, 18.164], [6.371, 0.706, 14.506], [2.984, 9.907, 16.36], [0.775, 8.718, 14.054], [9.366, 0.61, 16.011], [9.902, 1.296, 13.64], [0.202, 9.448, 15.951]]}, "structure_after_r2SCAN": {"cell_angstrom": [10.5, 10.5, 29.0], "elements": "O Si O Si O O O Si Si Si Si O O O O O O O Si O O O O O O O O Si Si O O O Si Si Si Si O O O O O Si O Si Si O O Si O O O Si Si Si O O Si O O O O O O O O O O Si Si O O Si O O O O Hf O Hf O Hf O O O O O O O Hf O O O O Hf O Hf Hf Hf Hf Hf O O O O O O O O Hf Hf O O O O O O O O Hf Hf O O Hf O Hf O O Hf O Hf O Hf O O Hf O Hf O Hf Hf O Hf O O O O Ti O O In In O O O O O In O Ti In O In In O O", "tags": "111000110111011110001100110111010010110011110001111000000001000001000001122112111111121221121221221122221211112111222112122222222112112122121122111111111111111111111", "positions_angstrom": [[0.534, 5.709, 11.898], [3.027, 2.919, 11.862], [6.571, 2.41, 10.19], [8.991, 2.382, 6.424], [5.299, 9.043, 7.323], [9.316, 6.219, 5.338], [6.087, 1.833, 15.973], [0.233, 2.714, 13.102], [4.609, 7.704, 7.906], [1.94, 5.61, 11.081], [6.143, 2.594, 11.776], [2.164, 7.255, 10.835], [9.418, 9.768, 7.685], [0.213, 3.85, 14.21], [6.898, 5.576, 9.607], [5.556, 8.747, 14.881], [4.332, 5.112, 9.69], [3.86, 3.095, 8.211], [1.38, 1.75, 6.783], [6.755, 5.609, 5.33], [2.909, 4.58, 11.939], [4.913, 7.584, 9.499], [10.026, 8.776, 5.337], [5.055, 3.831, 6.071], [6.636, 3.986, 12.404], [8.728, 0.895, 10.047], [8.08, 2.36, 7.778], [5.492, 6.174, 10.112], [9.653, 4.968, 11.461], [9.887, 3.378, 11.816], [10.437, 7.407, 7.535], [6.91, 1.433, 12.619], [5.292, 5.45, 6.004], [2.692, 6.386, 6.355], [2.603, 0.819, 9.481], [8.342, 5.941, 8.963], [5.758, 6.353, 11.707], [9.485, 5.249, 9.863], [0.071, 2.704, 6.696], [8.96, 0.892, 5.719], [1.844, 4.696, 9.725], [3.99, 9.172, 14.793], [8.431, 5.755, 12.153], [1.252, 8.671, 10.776], [9.948, 10.167, 6.187], [8.339, 5.241, 7.523], [8.464, 3.611, 5.505], [7.542, 1.525, 9.136], [1.963, 10.007, 10.199], [0.587, 9.099, 12.184], [4.567, 2.536, 12.192], [4.161, 2.634, 6.689], [5.199, 0.071, 7.838], [8.218, 5.172, 5.904], [0.951, 0.298, 6.184], [2.693, 2.35, 6.017], [10.4, 7.28, 5.904], [2.547, 5.174, 7.448], [3.906, 0.121, 8.816], [10.425, 8.459, 9.88], [8.208, 7.57, 8.804], [5.4, 6.366, 7.371], [3.919, 6.022, 5.32], [6.625, 0.3, 8.545], [1.715, 1.569, 8.346], [2.827, 2.057, 10.495], [4.995, 1.237, 6.712], [9.597, 8.398, 8.535], [3.162, 4.442, 8.776], [3.12, 7.67, 7.249], [1.366, 6.71, 5.503], [6.871, 5.555, 12.625], [3.277, 4.211, 17.914], [2.505, 9.336, 23.52], [2.506, 5.838, 23.525], [9.613, 7.241, 14.572], [4.742, 4.097, 19.392], [2.503, 2.336, 23.521], [7.115, 9.391, 17.983], [0.834, 5.84, 19.792], [4.604, 0.608, 19.489], [3.57, 5.87, 19.695], [3.483, 2.48, 19.656], [6.084, 5.832, 19.876], [5.445, 0.099, 17.702], [4.91, 4.089, 21.511], [6.113, 7.522, 17.907], [10.16, 4.094, 21.51], [3.656, 7.587, 23.096], [7.888, 9.594, 15.972], [0.749, 9.391, 19.868], [10.163, 7.586, 21.512], [0.706, 7.768, 17.969], [3.652, 0.587, 23.094], [7.431, 0.589, 21.708], [2.104, 5.855, 18.187], [1.07, 9.336, 21.991], [6.321, 5.838, 21.996], [4.628, 7.599, 19.379], [9.894, 7.641, 19.479], [10.156, 0.593, 21.508], [2.185, 4.089, 21.706], [10.196, 9.34, 23.459], [10.194, 2.341, 23.461], [8.764, 5.868, 19.653], [10.198, 5.838, 23.467], [7.873, 9.62, 13.282], [3.186, 7.52, 17.837], [2.09, 9.355, 18.082], [9.919, 4.086, 19.421], [7.435, 4.09, 21.705], [8.703, 7.29, 17.437], [0.768, 2.271, 19.804], [4.288, 0.299, 14.371], [4.906, 0.588, 21.511], [7.757, 5.838, 23.524], [4.947, 9.339, 23.469], [3.466, 9.291, 19.598], [7.462, 2.526, 17.535], [8.902, 0.589, 23.093], [6.025, 9.373, 19.853], [4.947, 5.836, 23.464], [8.906, 7.587, 23.095], [2.19, 7.588, 21.705], [3.652, 4.086, 23.095], [7.754, 2.34, 23.522], [7.437, 7.587, 21.707], [6.317, 2.339, 21.995], [7.756, 9.337, 23.522], [9.769, 0.629, 19.364], [2.999, 0.739, 18.146], [6.318, 9.337, 21.996], [0.79, 3.905, 17.915], [8.081, 0.661, 18.068], [1.067, 2.339, 21.992], [5.985, 2.259, 19.703], [8.904, 4.089, 23.094], [2.181, 0.588, 21.704], [4.117, 1.058, 16.281], [1.069, 5.839, 21.995], [8.692, 9.208, 19.367], [7.304, 5.85, 18.239], [4.912, 7.594, 21.514], [4.944, 2.338, 23.463], [2.604, 2.315, 16.378], [10.876, 0.357, 17.716], [10.188, 7.379, 16.318], [1.804, 2.377, 12.78], [9.002, 2.228, 16.168], [8.76, 0.454, 12.009], [10.23, 4.0, 16.087], [8.658, 4.394, 17.501], [6.808, 6.105, 14.13], [2.997, 8.252, 13.949], [0.785, 5.921, 16.321], [6.153, 4.182, 17.871], [7.542, 7.963, 14.457], [8.74, 2.531, 19.346], [2.234, 2.58, 18.214], [6.514, 0.357, 14.414], [3.271, 9.62, 16.234], [0.965, 8.185, 13.886], [9.713, 0.305, 15.881], [9.993, 1.293, 13.5], [0.469, 9.1, 15.726]]}, "run_times": ["melt and quench of 2 cells with the learned potential PET-MAD, 64 runs (165 atoms): 2,012 to 5,506 s each on 4 vCPUs (AMD EPYC, Intel Xeon).", "r²SCAN relaxation, 127 runs (165 atoms): 102 to 1,129 s each on 16 vCPUs (AMD EPYC, Intel Xeon).", "HSE06 single point, 4 runs (165 atoms): 474 to 1,427 s each on 16 vCPUs (AMD EPYC, Intel Xeon)."]}